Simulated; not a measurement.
{"formula": "BiNiCrO5", "space_group": "P-1", "property": "effective masses", "method": {"name": "r²SCAN+U without spin–orbit coupling or phonons, as the bare bands' conductivity masses, averaged over each edge's carriers at 300 K", "program": "The DFT code and BoltzTraP2 26.3.1"}, "notes": ["A carrier's mass is the harmonic mean over directions.", "The distance to the next band is the least at one k-point, among the states within 0.1 eV of the edge.", "A density-of-states mass is that of one band with both spins which would hold as many carriers.", "The moments are held in their order, which a real crystal may have lost at 300 K. Another order, even of nearly the same energy, can halve or double a heavy mass.", "These masses can depend strongly on the U, and with the same U two codes differed by a quarter in one of our tests. Real carriers in such a crystal may hop as small polarons, which are left out.", "Coordinates of k are in the reciprocal axes of the conventional cell.", "The remaining notes are on the crystal's structure and ground state.", "In our tests on oxides, the gap in r²SCAN with a U missed measured ones by 0.5 eV on average, and was about as often too wide as too narrow.", "r²SCAN+U can choose the wrong magnetic order, or give one to a crystal that really has none."], "caution": "Some of these results are doubtful; see the notes after them.", "values": {"electron_mass_mₑ": 2.8, "electron_masses_by_direction_mₑ": {"along c": 1.2, "at 13° from the normal to the bc plane": 4.4, "normal to the ac plane": 30}, "electron_density_of_states_mass_mₑ": 3.2, "effective_density_of_conduction_states_at_300_K_per_cm3": 1.4e+20, "conduction_bottom_at": "near k = (0.5, −0.27, 0.04)", "distance_to_the_next_conduction_band_of_its_spin_eV": 0.27, "distance_to_the_conduction_bottom_of_the_other_spin_eV": 0.94, "hole_mass_mₑ": 3.7, "hole_masses_by_direction_mₑ": {"at 13° from [011]": 2.3, "at 6° from [11−1]": 3.5, "at 21° from the normal to the bc plane": 11}, "hole_density_of_states_mass_mₑ": 3.6, "effective_density_of_valence_states_at_300_K_per_cm3": 1.7e+20, "valence_top_at": "near k = (0.23, −0.54, 0.17)", "distance_to_the_next_valence_band_of_its_spin_eV": 0.04, "distance_to_the_valence_top_of_the_other_spin_eV": 1.15}, "structure": {"cell": {"a": 5.22, "b": 6.76, "c": 6.804, "alpha": 111.32, "beta": 106.32, "gamma": 96.34}, "sites": [["Bi", "2i", 0.1029, 0.2636, 0.0321], ["Ni", "2i", 0.3312, 0.8593, 0.7372], ["Cr", "2i", 0.34, 0.3119, 0.6095], ["O", "2i", 0.0809, 0.2773, 0.3748], ["O", "2i", 0.2369, 0.1412, 0.7229], ["O", "2i", 0.2692, 0.9961, 0.0524], ["O", "2i", 0.3676, 0.735, 0.4283], ["O", "2i", 0.4136, 0.5835, 0.7948]], "relaxed_in": "r²SCAN+U (U = 2.4 eV on Ni and 1 eV on Cr)", "starting_structure": "a calculated one from the Open Quantum Materials Database"}, "ground_state": {"method": "r²SCAN+U", "program": "dft", "energy_above_hull_meV_per_atom": 50, "magnetic_order": "ferrimagnetic"}, "notes_on_the_results": {"notes": ["The gap of these bands, 0.44 eV, is well under HSE06's, 1.99, but HSE06 can overstate the gaps of such compounds, so either may be the nearer.", "The real crystal may be a metal, without these band edges."], "on_the_method": {"known_error": "We have no test on magnets or on bands as narrow as its holes', whose masses depend strongly on the functional and the U, and whose real carriers often hop as small polarons."}}, "run_times": {"this_property": ["r²SCAN+U single point with band energies, 6 runs (16 atoms, 210 k-points, spin-polarised): from 21 s (bands at 2 k-points) to 50 s (bands at 320 k-points) on 16 vCPUs (AMD EPYC), summing to 3.6 min.", "BoltzTraP2, band interpolation and Boltzmann transport (16 atoms, 4 bands, 629 irreducible k-points): 14 s on 4 vCPUs (AMD EPYC).", "Together these used 59 vCPU-minutes."]}}